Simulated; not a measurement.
{"formula": "KMnAmWO6", "space_group": "P2_1", "property": "magnetic ground state among collinear orders", "method": {"name": "r²SCAN+U (U = 1.7 eV on Mn and 3 eV on W)", "program": "dft", "known_error": "On oxides and halides with a U in our tests, it told rightly whether a magnet has a net moment or is an antiferromagnet in 158 of 184, missed measured ordered moments by 0.3 μB on average, and gave an order to 10 of 11 that really have none."}, "notes": ["The moments are spins alone, and a site's is that within a sphere whose radius is about 0.4 of its atom's shortest bond.", "A label such as O2 counts that element's sites, in the structure's order.", "The values with spin–orbit coupling rest on a further run, with no atom moved and the spins started along c. All the others leave it out.", "Nearly all the compounds of Am from which the hull is built are copies of like elements' compounds, so a missing competing phase is likelier than usual.", "A partly filled 5f shell has several states in r²SCAN, and a calculation can end in one that is up to 0.1 eV per atom above the lowest, with another gap and another ranking of the magnetic orders. In our tests against measurement, r²SCAN bound trivalent americium too weakly, by about 0.8 eV for each Am atom, and tetravalent by 0.4. So it can make americium divalent where it really isn't.", "The moments on americium are the spins alone, without the orbital moment. In trivalent americium, the usual kind, the orbital moment cancels the spin, so americium may really have no moment.", "r²SCAN puts the filled 5f levels of americium too high and the empty ones too low, so the real gap may be much wider than r²SCAN's, as it was by 1.5 to 2 eV in our tests of three dioxides.", "The ground state's band edges weren't searched for again with spin–orbit coupling, so its gap with that may be too wide. The ground state's two gaps alone don't show whether spin–orbit coupling has inverted the bands.", "With spin–orbit coupling a gap in r²SCAN+U is usually too narrow, unless the bands are inverted, so it needn't be nearer the real one than the gap without."], "caution": "Some of these results are doubtful; see the notes after them.", "structure": {"cell": {"a": 5.581, "b": 5.633, "c": 8.176, "beta": 90.44}, "sites": [["K", "2a", 0.2473, 0, 0.0011], ["Mn", "2a", 0.2526, 0.5224, 0.756], ["Am", "2a", 0.2492, 0.0582, 0.5003], ["W", "2a", 0.2419, 0.5157, 0.2489], ["O", "2a", 0.0358, 0.2, 0.7528], ["O", "2a", 0.0695, 0.2228, 0.2496], ["O", "2a", 0.1756, 0.4907, 0.4958], ["O", "2a", 0.2831, 0.517, 0.0261], ["O", "2a", 0.4455, 0.7828, 0.3033], ["O", "2a", 0.4732, 0.8196, 0.6952]], "relaxed_in": "r²SCAN+U (U = 1.7 eV on Mn and 3 eV on W)", "starting_structure": "a guess, made by putting other elements into another crystal's structure, with its cell estimated from like compounds, by learned potentials and a fit to DFT's volumes"}, "values": {"magnetic_order": "antiferromagnetic", "kind_of_order_is_decided_in_this_method": false, "net_moment_μB_per_formula_unit": 0.0, "site_moments_μB": {"Mn": [4.18, -4.18], "Am": [5.5, -5.5], "O2": [0.04, -0.04], "O3": [0.06, -0.06], "O6": [0.04, -0.04]}, "with_spin_orbit": {"sizes_of_spin_moments_μB": {"Mn": 4.17, "Am": 5.32}}, "without_it_on_the_same_k_points": {"sizes_of_spin_moments_μB": {"Mn": 4.18, "Am": 5.5}}, "list_of_orders": [{"order": "the ground state's order (spins opposed in all of the Am–Mn pairs at 3.35 Å, all at 3.50 Å, none of the Mn–Mn pairs at 5.58 Å, all at 5.60 Å, none at 5.63 Å and none of the Am–Mn pairs at 6.62 Å)", "energy_meV_per_magnetic_atom": -14.1}, {"order": "Am opposed to Mn (spins opposed in all of the Am–Mn pairs at 3.35 Å, all at 3.50 Å, none of the Mn–Mn pairs at 5.58 Å, none at 5.60 Å, none at 5.63 Å and all of the Am–Mn pairs at 6.62 Å)", "energy_meV_per_magnetic_atom": -13.2}, {"order": "spins opposed in all of the Am–Mn pairs at 3.35 Å, half at 3.50 Å, all of the Mn–Mn pairs at 5.58 Å, none at 5.60 Å, none at 5.63 Å and none of the Am–Mn pairs at 6.62 Å", "energy_meV_per_magnetic_atom": -11.0}, {"order": "parallel spins", "energy_meV_per_magnetic_atom": 0}]}, "ground_state": {"method": "r²SCAN+U", "program": "dft", "energy_above_hull_meV_per_atom": 1}, "notes_on_the_results": {"notes": ["By their coarse meshes of k-points, the list's energies can be several meV off.", "The magnetic order is undecided, since the lowest states are too close to rank with confidence. One of them has a net moment of 1.0 μB per formula unit, and the values are for another. Spins are opposed in all of the Am–Mn pairs at 3.35 Å and in all at 3.50 Å. The spins form alternating (001) layers, 2.1 to 4.0 Å apart.", "This is the lowest state found from 18 collinear starts. The list's distances and energies, per Mn or Am atom, are from rougher runs with fewer k-points, on the structure relaxed from parallel spins. With the full k-points, and relaxed only where that promised a gain, this state lies 14.1 meV per Mn or Am atom below parallel spins. Relaxing this order promised next to no gain, so its structure is the one to which the parallel start relaxed. The list leaves out further states, from −10.4 up."]}}